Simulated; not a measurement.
{"formula": "CuInP2S6", "space_group": "Cc", "property": "spin–orbit splittings at the band edges", "method": {"name": "r²SCAN with spin–orbit coupling", "program": "dft", "known_error": "In our tests on 11 semiconductors with no atom heavier than tellurium, r²SCAN's split-off energies were typically 5% under the measured ones (in Carrier and Wei, arXiv:cond-mat/0403409), while its gaps are usually too narrow, and its spin splittings have had only one test against measurement (Sakano et al., arXiv:1205.3005)."}, "notes": ["The bands, and so the gap, were made self-consistent with spin–orbit coupling, with no atom moved.", "The remaining notes are on the crystal's structure and ground state.", "r²SCAN+rVV10 puts Cu's and Ag's filled d levels too high, so such a compound's gap is typically 0.6 to 1.1 eV too narrow, and can close."], "values": {"r²SCAN_gap_without_the_coupling_eV": 1.93, "r²SCAN_gap_with_the_coupling_eV": 1.9, "valence_top_at": "Γ", "conduction_bottom_at": "Γ", "valence_spin_splitting_meV": 0, "valence_spin_splitting_coefficient_α_eV_Å": 0.05, "conduction_spin_splitting_meV": 0, "conduction_spin_splitting_coefficient_α_eV_Å": "under 0.05"}, "structure": {"cell": {"a": 6.092, "b": 10.552, "c": 13.259, "beta": 98.86}, "sites": [["Cu", "4a", 0, 0.0852, 0], ["In", "4a", 0.0405, 0.2483, 0.6358], ["P", "4a", 0.0101, 0.418, 0.0356], ["P", "4a", 0.0626, 0.4172, 0.206], ["S", "4a", 0.1343, 0.4137, 0.4914], ["S", "4a", 0.1741, 0.0971, 0.4891], ["S", "4a", 0.1786, 0.2659, 0.9888], ["S", "4a", 0.396, 0.4245, 0.2485], ["S", "4a", 0.4016, 0.073, 0.2442], ["S", "4a", 0.4282, 0.2469, 0.7451]], "relaxed_in": "r²SCAN+rVV10", "starting_structure": "a calculated one from the Open Quantum Materials Database"}, "ground_state": {"method": "r²SCAN+rVV10", "program": "dft", "energy_above_hull_meV_per_atom": 1, "magnetic_order": "none"}, "notes_on_the_results": {"notes": ["Without the coupling, neither edge is a threefold level that lies clear of the other bands, so no split-off energy is given.", "Spins at the valence edge: the band's two branches lie within 1 meV of each other. Near Γ they part by 2αk, with a linear coefficient α of 0.05 eV Å along [0 1 0] and next to nothing across it. The spins keep mostly to one axis, along [1 0 3]. Their component along it makes up 100% of their squared length, with each direction of k weighted by its splitting squared. But the spin–orbit field that splits the branches keeps less to one axis than the spins do, since they follow it more fully along some axes than along others. The field's share, which is the largest α² over the sum of α² along α's three principal axes, is 93%, and counts as the overall share. Rashba's pattern makes up 49% of the spins' squared length, with the same weights.", "Spins at the conduction edge: the band's two branches lie within 1 meV of each other. Near Γ they have no splitting that is linear in k, or one with a coefficient under 0.05 eV Å. The fit gives about 0.014, which is too small to be resolved here."]}, "run_times": {"this_property": ["r²SCAN single point (20 atoms, 32 k-points): 17 s on 4 vCPUs (AMD EPYC).", "r²SCAN single point (20 atoms, 108 k-points): 17 s on 16 vCPUs (AMD EPYC).", "r²SCAN single point with band energies (20 atoms, 32 k-points, bands at 80 k-points): 25 s on 16 vCPUs (AMD EPYC).", "r²SCAN single point with band energies (20 atoms, 32 k-points, bands at 5 k-points): 21 s on 4 vCPUs (AMD EPYC).", "r²SCAN+SOC single point with band energies (20 atoms, 32 k-points, with a search for the band edges over many further k-points): 92 s on 16 vCPUs (AMD EPYC).", "Together these used 38 vCPU-minutes."]}}